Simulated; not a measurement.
{"molecule": "HfCp(OH)2", "what": "The cross section and rate for the ionisation of (cyclopentadienyl)dihydroxohafnium by electrons, with its polarisability, in the gas", "formula": "C5H7HfO2", "ligands": {"Cp": "cyclopentadienyl", "OH": "hydroxo"}, "about": "Each species is calculated as one molecule in vacuum, in its lowest form found. Molecules are chosen to fill series, and some have never been made.", "series": ["The ions of MCp(OH)2, in the gas", "The ions of Hf(OH)2X, in the gas", "The ions of HfCpX2, in the gas", "The ions of HfCpₙ(OH)2, in the gas", "The ions of HfCp₃₋ₙ(OH)ₙ, in the gas", "The ions of HfCp(OH)ₙ, in the gas"], "method": {"structure": "The lowest form found of the neutral, a doublet, from starts that the learned potential OrbMol-v2 proposed. It was relaxed in ωB97X-D3(BJ), in PySCF.", "cross_section": "The binary-encounter-Bethe (BEB) model of Kim and Rudd (Phys. Rev. A 50, 3954), a formula with no fitted constant, on the binding and kinetic energies of Hartree–Fock orbitals from PySCF 2.15.1. Those are in def2-TZVP. The level with the largest share (100%) of the orbital that ωB97X-D3(BJ)'s ion lacks is moved to ωB97M-V's vertical ionisation energy, as is any that lies above that, and the others keep Hartree–Fock's energies, which are often too deep. The rates depend strongly on those levels, so they're rougher than the peak. It's the total over all the ions that a collision gives, but leaves out excitation followed by autoionisation. Orbitals of like energies are listed together. Atoms beyond Ne have that basis uncontracted, and SBKJC core potentials, after Huo and Kim (Chem. Phys. Lett. 319, 576). Ionisation from those cores is left out.", "on_G₀W₀'s_levels": "The same sum, on ωB97X-D3(BJ)'s orbitals in that basis, with their binding energies from PySCF's G₀W₀ (density-fitted, by analytic continuation), and with no level moved. Each estimates a band of the photoelectron spectrum, without spin–orbit coupling, though beyond about 20 eV a real band often breaks up into satellites. Levels that DFT puts deeper than 40 eV only keep DFT's energies, and are marked so. A level's make-up is Löwdin's, in the free atoms' orbitals. Each spin has levels of its own, which only roughly stand for the ion's multiplets.", "dipole_and_polarisability": "ωB97M-V without its VV10 term, in PySCF, with all electrons in x2c-TZVPPall and diffuse functions. The polarisability is the electronic part alone, from the dipole in small static fields."}, "checks_against_measurements": ["On 1 measured peak cross section of a transition metal's compound, BEB on Hartree–Fock's levels is off by 0.30 Å² (2.0%), but that is too few to judge. BEB on G₀W₀'s levels is off by 9.7%.", "The rates, and the cross sections away from the peak, aren't checked.", "On 23 measured first photoelectron bands of transition metals' compounds (mostly closed shells), G₀W₀ is off by a mean of 0.25 eV (2.6%) and at most 0.7 eV, which passes the limit of 5% that was set beforehand. Their deeper levels aren't checked.", "On 16 measured polarisabilities (of hydrides, halides, three metallocenes and OsO4), ωB97M-V is off by a mean of 0.31 Å³ (3.6%), which passes the limit of 6% that was set beforehand, as do its trends. It had no case like this one, so this counts as unchecked."], "vertical_ionisation_energy_eV": {"ωB97M-V": 5.9, "PBE0-D3(BJ)": 5.96, "r²SCAN-D4": 6.05, "B2GP-PLYP-D3(BJ)": 5.9, "CCSD(T)": 5.94}, "Hartree–Fock_orbitals_[binding_eV,kinetic_eV,electrons]": [[6.5, 25.6, 1, "moved to the ionisation energy"], [9.1, 30.7, 1], [9.3, 29.5, 3], [12.8, 56.9, 3], [13.0, 55.8, 3], [13.4, 54.4, 2], [14.5, 36.3, 4], [14.7, 28.0, 2], [15.2, 34.3, 4], [17.7, 55.1, 2], [18.1, 52.0, 2], [19.4, 25.9, 2], [20.3, 35.6, 4], [26.4, 41.2, 4], [32.0, 39.3, 2], [34.2, 73.7, 4], [42.8, 44.3, 1], [44.3, 42.9, 5], [80.5, 33.0, 2], [305.8, 435.9, 10], [558.3, 794.4, 4]], "BEB_cross_section_Å²": {"8 eV": 0.569, "10 eV": 1.27, "12 eV": 2.3, "15 eV": 4.02, "20 eV": 7.7, "30 eV": 13.2, "50 eV": 17.7, "70 eV": 18.8, "100 eV": 18.4, "200 eV": 14.8, "500 eV": 8.82, "1000 eV": 5.38}, "its_peak": {"eV": 76, "Å²": 18.8}, "BEB_rate_coefficient_for_Maxwellian_electrons_m³_per_s": {"kT = 2 eV": {"value": 1.6e-15, "with_the_methods'_highest_and_lowest_ionisation_energies": [1.5e-15, 1.6e-15]}, "kT = 3 eV": {"value": 7.6e-15, "with_the_methods'_highest_and_lowest_ionisation_energies": [7.2e-15, 7.6e-15]}, "kT = 5 eV": {"value": 3.4e-14, "with_the_methods'_highest_and_lowest_ionisation_energies": [3.3e-14, 3.4e-14]}, "kT = 10 eV": {"value": 1.4e-13, "with_the_methods'_highest_and_lowest_ionisation_energies": [1.4e-13, 1.4e-13]}}, "on_G₀W₀'s_levels": {"G₀W₀_levels_[binding_eV,kinetic_eV,electrons,make-up]": [[5.8, 25.8, 1, "65% Hf 5d, 27% Hf 6s"], [9.0, 34.8, 2, "84% C 2p"], [9.1, 30.7, 2, "88% C 2p"], [11.3, 56.9, 4, "90% O 2p"], [11.6, 55.9, 2, "86% O 2p"], [11.9, 54.5, 2, "85% O 2p"], [13.2, 37.1, 4, "78% C 2p"], [13.4, 30.0, 2, "83% C 2p"], [13.8, 34.9, 4, "70% C 2p, 25% H 1s"], [16.2, 56.7, 2, "68% O 2p"], [16.6, 52.4, 2, "66% O 2p"], [17.6, 26.3, 2, "56% C 2p, 30% H 1s"], [18.1, 36.5, 4, "48% C 2p, 25% C 2s"], [22.6, 42.0, 4, "54% C 2s, 29% C 2p"], [27.0, 40.0, 2, "61% C 2s, 23% C 2p"], [29.4, 74.4, 4, "72% O 2s"], [39.0, 43.9, 1, "99% Hf 5p"], [40.3, 42.8, 5, "95% Hf 5p", "DFT's"], [72.3, 33.5, 2, "97% Hf 5s", "DFT's"], [279.8, 435.4, 10, "99% C 1s", "DFT's"], [522.1, 793.8, 4, "100% O 1s", "DFT's"]], "BEB_cross_section_Å²": {"8 eV": 0.634, "10 eV": 1.41, "12 eV": 2.57, "15 eV": 5.11, "20 eV": 9.54, "30 eV": 15.7, "50 eV": 20.6, "70 eV": 21.7, "100 eV": 21.0, "200 eV": 16.8, "500 eV": 9.9, "1000 eV": 6.02}, "its_peak": {"eV": 73, "Å²": 21.7}, "BEB_rate_coefficient_for_Maxwellian_electrons_m³_per_s": {"kT = 2 eV": 1.9e-15, "kT = 3 eV": 9e-15, "kT = 5 eV": 4.1e-14, "kT = 10 eV": 1.7e-13}, "agreement": "Its first level, at 5.76 eV, is 2% below ωB97M-V's vertical ionisation energy without its spin–orbit shift. Its peak is 15% above that on Hartree–Fock's levels, and its rate at kT = 3 eV is 19% above theirs."}, "in_ωB97M-V": {"dipole_moment_D": 0.22, "mean_polarisability_Å³": 15.6}, "atoms_in_ωB97X-D3(BJ)_Å": "Hf 0.000 0.000 0.000; C -1.792 0.653 -1.640; C -2.319 0.790 -0.322; C -2.426 -0.519 0.230; C -1.921 -1.444 -0.716; C -1.536 -0.714 -1.876; H -1.578 1.472 -2.328; H -2.658 1.716 0.142; H -2.789 -0.762 1.229; H -1.859 -2.526 -0.592; H -1.105 -1.141 -2.783; O 0.481 -0.548 1.792; H 0.670 -0.833 2.681; O 1.463 0.798 -0.985; H 2.116 1.201 -1.550", "run_times": ["ωB97X-D3(BJ) relaxations of a neutral species, with its vibrations, and its single points in four functionals and with spin–orbit coupling, and its ions at that structure, its Hartree–Fock orbitals and its dipole in small fields, in PySCF (15 atoms): 1,027 s on 8 vCPUs (AMD EPYC).", "ωB97X-D3(BJ) single points of a neutral and its cation, with the neutral's Hartree–Fock orbitals and G0W0 levels, in PySCF (15 atoms): 117 s on 8 vCPUs (AMD EPYC)."]}